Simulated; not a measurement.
{"material": "amorphous Si oxynitride with 16% N", "nominal_atomic_percent": {"N": 10.39, "O": 54.55, "Si": 35.06}, "how_its_cells_were_made": "The learned potential PET-MAD-S 1.6 cooled 6 melts of about 97 atoms (starting temperature 4200 to 4500 K) at 92 to 99 K/ps, with its pressure corrected to DFT's, to 45% of their starting temperature, and then to 300 K in a few ps. VASP, in r²SCAN+rVV10 without spin, then relaxed each glass's atoms and volume at 0 K. Springs kept the hot anions from pairing. So fast a quench leaves more disorder than a real glass has, and the composition may really crystallise or unmix.", "cell": "Number 3 of 6. One cell's values scatter about the glass's.", "atoms_in_the_cell": {"N": 10, "O": 53, "Si": 34}, "structure": {"method": "A learned potential's quench, last relaxed in r²SCAN+rVV10 by our DFT code.", "cubic_cell_side_angstrom": 11.13, "positions_angstrom": {"N": [[0.12, 8.27, 10.03], [8.52, 10.02, 4.18], [7.81, 5.88, 1.2], [3.32, 1.09, 10.93], [6.19, 5.95, 9.87], [9.72, 3.7, 1.66], [8.32, 7.72, 10.23], [0.65, 8.78, 7.3], [8.51, 1.2, 0.91], [9.19, 4.53, 10.19]], "O": [[0.95, 4.33, 10.18], [6.9, 10.34, 0.07], [4.84, 3.39, 10.43], [4.62, 3.0, 3.62], [9.54, 10.13, 10.8], [1.15, 6.31, 8.58], [0.16, 5.71, 2.9], [6.15, 7.0, 7.09], [7.23, 3.46, 0.6], [10.85, 10.43, 5.41], [6.92, 7.25, 3.22], [2.0, 9.58, 0.21], [3.43, 3.35, 1.4], [3.47, 10.64, 8.77], [5.59, 1.63, 1.13], [6.67, 0.84, 7.1], [4.33, 8.84, 7.09], [1.89, 6.71, 0.04], [10.58, 8.09, 4.07], [7.21, 2.36, 3.02], [10.57, 2.25, 10.58], [5.43, 1.19, 9.26], [6.44, 4.79, 3.53], [8.02, 0.51, 9.34], [2.36, 0.09, 2.15], [10.14, 3.52, 8.24], [2.05, 3.61, 3.6], [1.84, 0.18, 6.69], [7.97, 5.27, 7.78], [1.76, 2.73, 6.05], [1.99, 7.37, 3.76], [4.33, 7.88, 2.69], [6.24, 9.71, 2.79], [8.9, 5.33, 3.64], [7.47, 2.9, 8.63], [4.17, 1.35, 6.09], [3.72, 5.45, 3.08], [4.27, 7.05, 5.17], [5.22, 8.91, 9.6], [6.2, 8.91, 5.27], [2.98, 1.98, 8.29], [3.38, 5.32, 9.68], [0.42, 8.01, 1.66], [6.34, 2.8, 5.46], [4.41, 9.99, 0.78], [0.14, 1.46, 1.74], [6.1, 7.97, 0.77], [11.03, 10.32, 2.92], [5.3, 4.64, 8.04], [2.69, 8.22, 9.06], [10.77, 3.48, 4.28], [1.11, 1.22, 4.11], [6.09, 0.28, 4.65]], "Si": [[8.53, 4.44, 0.61], [8.26, 11.13, 10.85], [5.78, 1.3, 5.83], [7.11, 2.09, 1.44], [1.84, 5.66, 9.91], [9.64, 8.6, 10.32], [6.89, 1.39, 8.58], [6.92, 10.04, 4.29], [7.54, 5.8, 2.91], [2.69, 1.58, 6.74], [0.78, 10.14, 6.52], [3.46, 3.87, 2.93], [3.54, 6.91, 3.73], [10.66, 3.67, 9.81], [1.09, 2.77, 4.55], [3.93, 9.12, 8.61], [10.09, 9.68, 4.13], [6.19, 3.25, 3.92], [6.47, 5.81, 8.11], [1.18, 8.17, 0.26], [4.88, 4.77, 9.62], [5.26, 7.95, 6.11], [10.22, 4.52, 3.13], [7.18, 6.81, 11.0], [10.03, 2.11, 0.99], [5.88, 8.21, 2.48], [3.81, 0.99, 9.28], [4.3, 2.38, 0.46], [5.63, 9.4, 11.07], [0.87, 0.43, 2.73], [0.49, 7.29, 3.13], [8.61, 4.05, 8.63], [2.98, 10.77, 0.72], [1.11, 7.94, 8.61]]}}, "density": {"method": "The volume that VASP's r²SCAN+rVV10 gave after the learned potential's quench.", "known_error": "It was 4% from the measured density (root mean square) in 45 oxide glasses and dense films.", "g_per_cm3": 2.34}, "thermal_conductivity": {"method": "Calculated by the harmonic theory of Allen and Feldman, in r²SCAN+rVV10 without spin, by our plane-wave PAW DFT code. That relaxed the cell's atoms again at its volume, to 0.003 eV/Å, and found its force constants by perturbation theory, at 500 eV and Γ. They were interpolated to 4×4×4 wavevectors, with the long-ranged forces of the Born charges. A mode's diffusivity sums its couplings to the others by the heat flux, and we gave that sum's delta function a Gaussian's standard deviation of 1.6 meV, which is four spacings of the lower half of the modes. The modes have Bose–Einstein statistics, and the structure is frozen at every temperature. Anharmonicity, the long free paths of sound waves, any electrons' heat and a film's interfaces are left out.", "known_error": "It usually reads low, and it failed its check on films. For about 55 bulk oxide glasses at room temperature, it gave a median 0.8 of the measured value, and 0.65 to 1.1 for eight in ten. About a quarter of those were measured as diffusivities, which we multiplied by our own heat capacities. For 19 oxide and nitride films the median was 0.8 too, but that range was 0.5 to 1.6, and it predicted the changes between one laboratory's films no better than assuming none. In–Zn and In–Ga–Zn oxides read 0.45 to 0.75, and no oxide of Hf or Zr could be checked. Other temperatures are nearly unchecked, and the cold values can be much lower still, as Si₃N₄'s was at 100 K.", "at_300_k_w_per_m_k": 0.993, "along_x_y_and_z_at_300_k_w_per_m_k": [1.14, 0.989, 0.849], "by_temperature_w_per_m_k": {"100 K": 0.46, "150 K": 0.663, "200 K": 0.807, "250 K": 0.913, "300 K": 0.993, "400 K": 1.1, "500 K": 1.17, "600 K": 1.22}}, "dielectric_response": {"method": "Perturbation theory in r²SCAN+rVV10 by our DFT code, on a shifted 2×2×2 mesh, with the ions' part from the harmonic modes at Γ. One soft mode can dominate that part in a cell.", "known_error": "These weren't themselves checked against measurements. In 356 oxide cells both constants were a median 2% above those of a method in VASP, whose static constant erred by about 25% against measured oxides. That one was 1.6 to 1.8 times too high for five of nine films with much La or Zr, and only 0.4 to 0.6 of the four highest measured constants, those of Nb₂O₅, SrTa₂O₆, LaLuO₃ and a bismuth borate.", "electronic_dielectric_constant": 2.39, "static_dielectric_constant": 4.43, "mean_born_charges_e": {"N": -1.96, "O": -1.68, "Si": 3.2}}, "run_times": ["r²SCAN+rVV10 relaxation, perturbation theory with a field and Allen–Feldman sums in our DFT code (97 atoms): 414 s on 16 vCPUs (AMD EPYC)."]}